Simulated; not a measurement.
{"formula": "Ba2Mn(PO4)2", "space_group": "P2_1/c", "property": "surface energy and band edges", "of": {"face": "(0 0 1)", "termination": "O, with Ba at 0.10 Å and PO2 at 1.13 Å beneath it as cut"}, "method": {"name": "r²SCAN+U (U = 1.7 eV on Mn) on a slab, with HSE06 for the band edges that are marked so", "program": "dft", "known_error": "Magnets with a gap are untested, and on ten faces of other crystals ionisation energies were on average 0.8 eV too low in r²SCAN and 0.4 eV off in HSE06, and up to 1.7 and 1.1 too low. No slab in those tests had a U."}, "notes": ["The slab was started in the crystal's magnetic order, and no other was tried at the face.", "The moments are sizes, for each element's outermost atoms, however deep those lie. Each is within a sphere whose radius is about 0.4 of its atom's shortest bond, so a change in that bond at the face changes the value by that alone.", "The cut breaks 12.5 Ba–O (2.71 to 2.89 Å) and 4.2 Mn–O (2.13 Å) bonds per nm², for the two new faces together.", "With a U, the d or f electrons at a face may have several states, and no other was sought.", "The slab is bare and stoichiometric. A learned potential (PET-OMat) chose its cut and starting positions, from which r²SCAN+U relaxed it, with its middle held. A reconstruction may have been missed.", "The remaining notes are on the crystal's structure and ground state.", "In our tests on oxides of divalent Mn or Ni, the gap in r²SCAN with a U was mostly too narrow, by up to 1.8 eV.", "r²SCAN+U can choose the wrong magnetic order, or give one to a crystal that really has none."], "structure": {"cell": {"a": 5.32, "b": 9.019, "c": 17.102, "beta": 107.84}, "sites": [["Ba", "4e", 0.0336, 0.1571, 0.2705], ["Ba", "4e", 0.1841, 0.7027, 0.9793], ["Mn", "4e", 0.4036, 0.017, 0.1364], ["P", "4e", 0.1828, 0.0951, 0.9219], ["P", "4e", 0.426, 0.1051, 0.6627], ["O", "4e", 0.1011, 0.6505, 0.6228], ["O", "4e", 0.216, 0.5604, 0.3878], ["O", "4e", 0.2281, 0.0964, 0.0142], ["O", "4e", 0.2611, 0.0339, 0.5811], ["O", "4e", 0.2797, 0.6145, 0.833], ["O", "4e", 0.313, 0.2384, 0.1692], ["O", "4e", 0.3819, 0.197, 0.8987], ["O", "4e", 0.4009, 0.0102, 0.7356]], "relaxed_in": "r²SCAN+U (U = 1.7 eV on Mn)", "starting_structure": "a measured one from the Crystallography Open Database", "slab": {"atoms": 208, "thickness_A": 32.6, "surface_cell": {"a": 9.02, "b": 10.64, "gamma": 90.0}}}, "values": {"surface_energy_J_per_m2": 0.56, "ionisation_energy_eV": 4.58, "electron_affinity_eV": 0.27, "ionisation_energy_hse06_eV": 5.26, "electron_affinity_hse06_eV": -0.04, "tensile_surface_stress_averaged_over_directions_N_per_m": 0.1, "outer_atoms_move_out_from_slab_middle_A": {"O": 0.03}, "moment_within_spheres_of_topmost_atoms_μB": {"Mn": 4.06}, "their_moment_within_spheres_in_the_crystal_μB": {"Mn": 4.23}}, "ground_state": {"method": "r²SCAN+U", "program": "dft", "energy_above_hull_meV_per_atom": 0, "magnetic_order": "antiferromagnetic"}, "run_times": {"this_property": ["The learned potential PET-OMat, first guess at the structure, which DFT may not use (104 atoms): 23 s on 4 vCPUs (AMD EPYC).", "The learned potential PET-OMat, screening and relaxations of candidate slabs, 2 runs: 17 s (at most 96 atoms) and 6.6 min (at most 200 atoms, 1 face) on 16 vCPUs (AMD EPYC).", "r²SCAN+U relaxation in a fixed cell, 2 runs (4 k-points, spin-polarised, cell with vacuum, 7 steps): 2.7 min (104 atoms) and 4.0 min (208 atoms) on 16 vCPUs.", "r²SCAN+U single point, 4 runs (spin-polarised): from 94 s (104 atoms, 12 k-points) to 8.2 min (208 atoms, 6 k-points, cell with vacuum) on 16 vCPUs (Intel Xeon), summing to 14 min.", "r²SCAN+U single point with band energies, 3 runs (spin-polarised): from 16 s (104 atoms, 4 k-points, bands at 1 k-point) to 27 min (208 atoms, 6 k-points, bands at 12 k-points, cell with vacuum) on 16 vCPUs, summing to 28 min.", "HSE06 single point with band energies (104 atoms, 4 k-points, bands at 1 k-point, spin-polarised): 2.7 min on 32 vCPUs (AMD EPYC).", "HSE06 single point (104 atoms, 4 k-points, spin-polarised, cell with vacuum): 14 min on 16 vCPUs (Intel Xeon).", "Together these used 20 vCPU-hours."]}}